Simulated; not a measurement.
{"formula": "Mg2MnPd4Sb", "space_group": "R-3m", "property": "plasma frequency and Fermi velocity", "method": {"name": "r²SCAN", "program": "The DFT code and BoltzTraP2 26.3.1", "known_error": "In our tests on 28 metals, its plasma frequencies missed the measured ones by 13% in the median and were mostly too high, most of all in the magnets Fe and FeSn, at 1.7 and 2.6 times the measured."}, "notes": ["BoltzTraP2 interpolated the bands from 625 irreducible k-points. The sums over the Fermi surface are at 300 K, without spin–orbit coupling. The plasma frequency is Drude's, unscreened. All electrons are taken to have one mean free path λ, which isn't calculated. Correlations that make electrons heavier are left out.", "These are the figures of the magnetic order that is given, and can change much with that order.", "The remaining notes are on the crystal's structure and ground state.", "r²SCAN can give a metal moments that are too large, or that the real one lacks, and can choose the wrong order."], "structure": {"cell": {"a": 4.497, "c": 22.213}, "sites": [["Mg", "6c", 0, 0, 0.2531], ["Mn", "3a", 0, 0, 0], ["Pd", "6c", 0, 0, 0.1226], ["Pd", "6c", 0, 0, 0.3735], ["Sb", "3b", 0, 0, 0.5]], "relaxed_in": "r²SCAN", "starting_structure": "a calculated one from the Alexandria database"}, "values": {"plasma_frequency_eV": 4.3, "rms_fermi_velocity_1e5_m_per_s": 6.38, "resistivity_times_mean_free_path_1e-16_ohm_m2": 17.8, "lowest_plasma_frequency_eV": 2.89, "highest_plasma_frequency_eV": 4.85, "resistivity_times_mean_free_path_along_best_axis_1e-16_ohm_m2": 14.3, "resistivity_times_mean_free_path_along_worst_axis_1e-16_ohm_m2": 34.8}, "ground_state": {"method": "r²SCAN", "program": "dft", "energy_above_hull_meV_per_atom": 35, "magnetic_order": "antiferromagnetic"}, "notes_on_the_results": {"notes": ["The plasma frequency is 4.85 eV in the ab plane and 2.89 along c, with a root mean square of 4.30. On their own k-mesh, these sums have 0.28 states per eV and atom at the Fermi level.", "The resistivity times λ is 14.3 × 10⁻¹⁶ Ω m² in the ab plane and 34.8 along c, with a harmonic mean of 17.8."]}, "run_times": {"this_property": ["r²SCAN single point with band energies, 8 runs (16 atoms, 432 k-points, spin-polarised): from 26 s (bands at 48 k-points) to 98 s (bands at 320 k-points) on 16 vCPUs (AMD EPYC), summing to 8.1 min.", "BoltzTraP2, band interpolation and Boltzmann transport, 4 runs (16 atoms, 16 bands): from 6 s (48 irreducible k-points) to 14 s (625 irreducible k-points) on 4 vCPUs (Intel Xeon), summing to 38 s.", "Together these used 2.2 vCPU-hours."]}}